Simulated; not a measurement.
{"formula": "SrNi2TeO6", "space_group": "R3", "property": "Bader charges", "method": {"name": "r²SCAN+U (U = 2.4 eV on Ni), with Bader's analysis of the density", "program": "our DFT code", "known_error": "In our tests on over 100 crystals, our DFT code's and VASP's mean charges of an element differed by 0.01 e in the median, and by about 0.3 e at most, in perchlorates, where our DFT code's match a calculation with all the electrons."}, "notes": ["Sites are numbered by element in the order of the structure's list, and are given only where an element's atoms differ by 0.05 e or more.", "A Bader charge is not an oxidation state: in a salt it's usually smaller, and in an alloy it also counts how the atoms share the space.", "Our own script averages the atoms' charges, and gives any maximum of the density on a bond between two like atoms of a non-metal or metalloid to those atoms.", "The values leave out spin–orbit coupling.", "The remaining notes are on the crystal's structure and ground state.", "In our tests on oxides of divalent Mn or Ni, the gap in r²SCAN with a U was mostly too narrow, by up to 1.8 eV.", "r²SCAN+U can choose the wrong magnetic order, or give one to a crystal that really has none."], "values": {"mean_charges_e": {"Sr": 1.63, "Ni": 1.36, "Te": 3.37, "O": -1.28}, "charges_of_unlike_sites_e": {"Ni1": 1.39, "Ni2": 1.32}, "mean_basin_volumes_Å3": {"Sr": 15.2, "Ni": 9.6, "Te": 8.6, "O": 12.5}}, "structure": {"cell": {"a": 5.36, "c": 14.193}, "sites": [["Sr", "3a", 0, 0, 0], ["Ni", "3a", 0, 0, 0.2545], ["Ni", "3a", 0, 0, 0.4566], ["Te", "3a", 0, 0, 0.7701], ["O", "9b", 0.0042, 0.5627, 0.0283], ["O", "9b", 0.0188, 0.3865, 0.5157]], "relaxed_in": "r²SCAN+U (U = 2.4 eV on Ni)", "starting_structure": "a calculated one from the Open Quantum Materials Database"}, "ground_state": {"method": "r²SCAN+U", "program": "our DFT code", "energy_above_hull_meV_per_atom": 81, "magnetic_order": "antiferromagnetic"}, "notes_on_the_results": {"notes": ["The remaining notes are on the crystal's structure and ground state.", "The crystal lies 81 meV per atom above another structure of this formula, one from our own calculations in space group C2/m."]}, "run_times": {"this_property": ["Our DFT code, r²SCAN+U single point with Bader charges (20 atoms, 196 k-points, spin-polarised): 52 s on 16 vCPUs (AMD EPYC)."]}}